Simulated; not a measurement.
{"formula": "RbCeZnSe3", "space_group": "Cmcm", "property": "effective masses", "method": {"name": "r²SCAN+rVV10 without spin–orbit coupling or phonons, as the bare bands' conductivity masses, averaged over each edge's carriers at 300 K", "program": "The DFT code and BoltzTraP2 26.3.1"}, "notes": ["A carrier's mass is the harmonic mean over directions.", "The distance to the next band is the least at one k-point, among the states within 0.1 eV of the edge.", "A density-of-states mass is that of one band with both spins which would hold as many carriers.", "The moments are held in their order, which a real crystal may have lost at 300 K. Another order, even of nearly the same energy, can halve or double a heavy mass.", "Values are capped at 50 mₑ. A heavier mass is only rough, and the interpolation's noise can make it far too light.", "Coordinates of k are in the reciprocal axes of the conventional cell.", "The remaining notes are on the crystal's structure and ground state.", "r²SCAN leaves the 4f electron of trivalent Ce at the Fermi level, which can make an insulator a metal. A partly filled 4f shell has several states in r²SCAN, and a calculation can end in one that is up to 0.1 eV per atom above the lowest.", "r²SCAN+rVV10 can choose the wrong magnetic order, or give one to a crystal that really has none."], "caution": "Some of these results are doubtful; see the notes after them.", "structure": {"cell": {"a": 4.257, "b": 14.872, "c": 11.316}, "sites": [["Rb", "4c", 0, 0.2572, 0.25], ["Ce", "4a", 0, 0, 0], ["Zn", "4c", 0, 0.5397, 0.25], ["Se", "4c", 0, 0.9402, 0.25], ["Se", "8f", 0, 0.3718, 0.5697]], "relaxed_in": "r²SCAN+rVV10", "starting_structure": "a calculated one from the Open Quantum Materials Database"}, "values": {"electron_mass_mₑ": 12, "electron_masses_by_direction_mₑ": {"along c": 7.4, "along a": 9.4, "along b": "over 50"}, "electron_density_of_states_mass_mₑ": 11, "effective_density_of_conduction_states_at_300_K_per_cm3": 8.6e+20, "conduction_bottom_at": "zone-boundary point k = (0.5, 0.5, 0)", "distance_to_the_next_conduction_band_of_its_spin_eV": 0.0, "distance_to_the_conduction_bottom_of_the_other_spin_eV": 0.12, "hole_mass_mₑ": "over 50", "hole_masses_by_direction_mₑ": {"along a": 20, "along c": "over 50", "along b": "over 50"}, "hole_density_of_states_mass_mₑ": 18, "effective_density_of_valence_states_at_300_K_per_cm3": 1.9e+21, "valence_top_at": "zone-boundary point k = (0.5, 0.5, 0)", "distance_to_the_next_valence_band_of_its_spin_eV": 0.0, "distance_to_the_valence_top_of_the_other_spin_eV": 1.53}, "ground_state": {"method": "r²SCAN+rVV10", "program": "dft", "energy_above_hull_meV_per_atom": 7, "magnetic_order": "ferromagnetic", "kind_of_order_is_decided_in_this_method": false}, "notes_on_the_results": {"notes": ["Electrons, whose edge lies at the zone-boundary point k = (0.5, 0.5, 0): 7.41 mₑ along c, 9.37 along a and 190 along b, with a harmonic mean of 12.2. Their density-of-states mass, that of one band with both spins which would hold as many carriers as all their valleys do, is 10.5 mₑ. At the edge's own wavevector, the next band of its spin lies 0.04 eV higher. Among the states within 0.1 eV of the edge, that vertical distance falls to zero. The other spin's edge lies about 0.12 eV higher.", "Holes, whose edge lies at the zone-boundary point k = (0.5, 0.5, 0): 20.5 mₑ along a, 430 along c and 1800 along b, with a harmonic mean of 58. Their density-of-states mass, that of one band with both spins which would hold as many carriers as all their valleys do, is 17.7 mₑ. At the edge's own wavevector, the next band of its spin lies 0.01 eV lower. Among the states within 0.1 eV of the edge, that vertical distance falls to zero. The other spin's edge lies about 1.53 eV lower.", "HSE06 puts the conduction bottom at Γ, so the electrons' masses may differ from these.", "HSE06 puts the valence top at Γ, so the holes' masses may differ from these.", "The gap of these bands, 0.94 eV, is well under HSE06's, 3.03, so their edges may be other states than the real ones, or have other shapes.", "The conduction band may be cerium's 4f, which r²SCAN misplaces.", "A check of the slopes at some points suggests that the interpolation makes the electrons about 12% too heavy.", "The remaining notes are on the crystal's structure and ground state.", "The magnetic order is undecided, since the lowest states are too close to rank with confidence.", "The magnetic order is in doubt, since the runs that ranked the orders may have filled the orbitals differently.", "Beside the open 4f shell of trivalent Ce, the gap in r²SCAN+rVV10 usually opens at the 4f levels, and one of this size was typically a third of HSE06's in our tests."], "on_the_method": {"known_error": "We have no test on magnets or on bands as narrow as its electrons' and holes', whose masses depend strongly on the functional, and whose real carriers often hop as small polarons."}}, "run_times": {"this_property": ["r²SCAN+rVV10 single point with band energies, 6 runs (12 atoms, 120 k-points, spin-polarised): from 50 s (bands at 2 k-points) to 2.3 min (bands at 320 k-points) on 16 vCPUs (AMD EPYC), summing to 8.4 min.", "BoltzTraP2, band interpolation and Boltzmann transport (12 atoms, 12 bands, 301 irreducible k-points): 7 s on 4 vCPUs (AMD EPYC).", "Together these used 2.2 vCPU-hours."]}}